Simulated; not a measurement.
{"material": "amorphous Zn₅₇Mg₂₀Ga₁₄Al₉ oxide", "nominal_atomic_percent": {"Al": 4.26, "Ga": 6.62, "Mg": 9.46, "O": 52.72, "Zn": 26.95}, "how_its_cells_were_made": "The learned potential PET-MAD-S 1.6 cooled 6 melts of about 100 atoms (starting temperature 2600 to 3000 K) at 57 to 66 K/ps, with its pressure corrected to DFT's, to 45% of their starting temperature, and then to 300 K in a few ps. VASP, in r²SCAN+rVV10 without spin, then relaxed each glass's atoms and volume at 0 K. Springs kept the hot anions from pairing. So fast a quench leaves more disorder than a real glass has, and the composition may really crystallise or unmix.", "cell": "Number 6 of 6. One cell's values scatter about the glass's.", "atoms_in_the_cell": {"Al": 5, "Ga": 7, "Mg": 9, "O": 54, "Zn": 27}, "structure": {"method": "A learned potential's quench, last relaxed in r²SCAN+rVV10 by our DFT code.", "cubic_cell_side_angstrom": 10.635, "positions_angstrom": {"Al": [[6.65, 4.95, 2.27], [1.75, 2.95, 3.04], [7.12, 9.86, 8.64], [8.05, 2.11, 8.44], [6.56, 7.33, 10.41]], "Ga": [[8.82, 7.98, 4.01], [4.43, 9.36, 7.27], [10.2, 4.05, 6.84], [3.42, 5.6, 2.26], [8.17, 1.8, 5.72], [2.6, 5.33, 9.72], [2.08, 6.29, 6.53]], "Mg": [[3.8, 0.53, 9.24], [6.93, 7.32, 6.79], [8.45, 10.57, 3.18], [9.41, 3.35, 3.28], [0.69, 5.92, 3.83], [3.35, 8.11, 0.31], [7.94, 5.04, 5.36], [9.41, 9.76, 6.63], [2.86, 8.37, 4.03]], "O": [[3.22, 3.81, 2.53], [2.34, 6.7, 3.16], [6.94, 2.37, 7.07], [9.54, 9.52, 4.65], [2.06, 1.79, 4.36], [9.56, 5.84, 10.25], [5.1, 2.71, 4.77], [9.76, 1.42, 3.51], [7.02, 0.52, 1.64], [7.57, 8.7, 9.95], [5.44, 10.33, 8.51], [7.28, 8.71, 3.32], [1.15, 0.94, 9.5], [0.52, 4.14, 3.19], [8.42, 6.96, 5.43], [6.48, 6.42, 8.9], [4.59, 9.0, 3.31], [9.08, 3.39, 5.41], [9.05, 1.0, 7.13], [1.42, 4.09, 10.29], [3.58, 1.81, 7.51], [1.23, 8.17, 0.14], [7.13, 6.19, 1.07], [2.19, 7.93, 5.78], [6.22, 5.43, 6.1], [1.57, 1.79, 1.68], [0.46, 5.63, 5.84], [1.78, 6.34, 8.41], [1.11, 3.08, 7.08], [5.0, 7.73, 6.81], [5.31, 8.18, 0.72], [4.05, 2.21, 10.3], [8.05, 4.83, 3.29], [4.03, 4.63, 8.73], [9.73, 10.05, 1.55], [7.6, 9.15, 7.13], [5.2, 5.72, 3.02], [3.44, 6.15, 0.49], [10.41, 8.37, 7.84], [4.63, 10.52, 5.75], [7.87, 0.66, 9.46], [4.43, 1.0, 2.53], [6.2, 3.31, 1.8], [7.2, 0.8, 4.51], [7.14, 3.32, 9.58], [3.36, 10.1, 0.36], [9.57, 3.06, 8.59], [10.01, 7.14, 2.81], [1.6, 9.64, 3.16], [2.91, 9.52, 8.33], [8.93, 5.32, 7.39], [3.38, 5.07, 6.11], [0.77, 0.09, 6.34], [9.28, 2.88, 1.12]], "Zn": [[5.26, 10.08, 1.51], [0.44, 8.64, 1.91], [5.27, 1.69, 6.56], [2.08, 1.47, 6.3], [4.91, 4.63, 4.94], [0.45, 0.18, 4.33], [2.05, 2.33, 10.47], [1.5, 9.82, 9.92], [5.76, 7.61, 2.63], [1.48, 9.1, 7.11], [7.97, 5.13, 9.05], [4.94, 5.91, 7.53], [2.63, 0.15, 2.02], [9.85, 6.91, 6.75], [9.08, 6.15, 1.45], [5.28, 3.39, 9.42], [0.16, 7.16, 9.4], [4.35, 2.66, 1.48], [2.96, 3.65, 7.36], [8.24, 10.1, 0.42], [0.13, 1.48, 8.0], [7.5, 2.23, 0.64], [10.14, 3.9, 10.31], [5.98, 9.71, 4.56], [3.88, 1.16, 4.38], [6.19, 1.92, 3.26], [10.32, 1.28, 1.58]]}}, "density": {"method": "The volume that VASP's r²SCAN+rVV10 gave after the learned potential's quench.", "known_error": "It was 4% from the measured density (root mean square) in 45 oxide glasses and dense films.", "g_per_cm3": 4.79}, "thermal_conductivity": {"method": "Calculated by the harmonic theory of Allen and Feldman, in r²SCAN+rVV10 without spin, by our plane-wave PAW DFT code. That relaxed the cell's atoms again at its volume, to 0.003 eV/Å, and found its force constants by perturbation theory, at 500 eV and Γ. They were interpolated to 4×4×4 wavevectors, with the long-ranged forces of the Born charges. A mode's diffusivity sums its couplings to the others by the heat flux, and we gave that sum's delta function a Gaussian's standard deviation of 1.1 meV, which is four spacings of the lower half of the modes. The modes have Bose–Einstein statistics, and the structure is frozen at every temperature. Anharmonicity, the long free paths of sound waves, any electrons' heat and a film's interfaces are left out.", "known_error": "It usually reads low, and it failed its check on films. For about 55 bulk oxide glasses at room temperature, it gave a median 0.8 of the measured value, and 0.65 to 1.1 for eight in ten. About a quarter of those were measured as diffusivities, which we multiplied by our own heat capacities. For 19 oxide and nitride films the median was 0.8 too, but that range was 0.5 to 1.6, and it predicted the changes between one laboratory's films no better than assuming none. In–Zn and In–Ga–Zn oxides read 0.45 to 0.75, and no oxide of Hf or Zr could be checked. Other temperatures are nearly unchecked, and the cold values can be much lower still, as Si₃N₄'s was at 100 K.", "at_300_k_w_per_m_k": 0.852, "along_x_y_and_z_at_300_k_w_per_m_k": [0.866, 0.891, 0.8], "by_temperature_w_per_m_k": {"100 K": 0.478, "150 K": 0.632, "200 K": 0.735, "250 K": 0.805, "300 K": 0.852, "400 K": 0.91, "500 K": 0.941, "600 K": 0.959}}, "dielectric_response": {"method": "Perturbation theory in r²SCAN+rVV10 by our DFT code, on a shifted 2×2×2 mesh, with the ions' part from the harmonic modes at Γ. One soft mode can dominate that part in a cell.", "known_error": "These weren't themselves checked against measurements. In 356 oxide cells both constants were a median 2% above those of a method in VASP, whose static constant erred by about 25% against measured oxides. That one was 1.6 to 1.8 times too high for five of nine films with much La or Zr, and only 0.4 to 0.6 of the four highest measured constants, those of Nb₂O₅, SrTa₂O₆, LaLuO₃ and a bismuth borate.", "electronic_dielectric_constant": 3.64, "static_dielectric_constant": 13.1, "mean_born_charges_e": {"Al": 2.66, "Ga": 2.78, "Mg": 2.03, "O": -1.97, "Zn": 2.06}}, "run_times": ["r²SCAN+rVV10 relaxation, perturbation theory with a field and Allen–Feldman sums in our DFT code (102 atoms): 509 s on 16 vCPUs (AMD EPYC)."]}